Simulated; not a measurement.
{"formula": "AsP", "space_group": "P2/m", "property": "electric field gradients and quadrupole couplings", "method": {"name": "r²SCAN+rVV10", "program": "dft", "known_error": "These runs use's own PAW data, which differ from the ground state's."}, "notes": ["The gradients are for atoms at rest. Vzz is the tensor's principal value of largest size. A coupling is the size of eQVzz/h, for the isotope's tabulated quadrupole moment Q (Stone, IAEA, INDC(NDS)-0833, 2021)."], "caution": "Some of these results are doubtful; see the notes after them.", "values": {"sites": {"As": {"Vzz_1e21_V_per_m2": -13.3, "asymmetry": 0.09, "Vzz_axis": "at 64° to its shortest bond (to P)", "isotope": "75As", "quadrupole_coupling_size_MHz": 100, "highest_NQR_line_MHz": 50.1}, "P": {"Vzz_1e21_V_per_m2": -7.15, "asymmetry": 0.03}}}, "structure": {"cell": {"a": 4.522, "b": 3.48, "c": 5.783, "beta": 105.17}, "sites": [["As", "2m", 0.02, 0, 0.2851], ["P", "2n", 0.3767, 0.5, 0.3072]], "relaxed_in": "r²SCAN+rVV10", "starting_structure": "a calculated one from the Alexandria database"}, "ground_state": {"method": "r²SCAN+rVV10", "program": "dft", "energy_above_hull_meV_per_atom": 37, "magnetic_order": "none"}, "notes_on_the_results": {"notes": ["By Löwdin's projections in the DFT code, As's p orbital along the axis of Vzz holds 1.23 electrons, and the two across it 0.97 each on average. These counts move charge from anions to cations, so they compare only between sites with like neighbours, and to about 0.03 electron. In our tests such counts followed large changes of a gradient, but not always those of about 10%.", "At P, a coarser mesh of k-points may change the gradient by up to a quarter, or by 0.04 × 10²¹ V/m² where it is small.", "The remaining notes are on the crystal's structure and ground state.", "Another structure of this formula, one from the Materials Project in space group C2/m, lies 12 meV per atom below the crystal.", "The ground state's bands, in r²SCAN+rVV10, touch or overlap only slightly, and that functional can close a real gap."]}, "run_times": {"this_property": ["r²SCAN+rVV10 single point with electric field gradients (4 atoms, 11,500 k-points): 65 s on 16 vCPUs (Intel Xeon).", "r²SCAN+rVV10 single point with electric field gradients on a coarser k-mesh as a check (4 atoms, 4,620 k-points): 94 s on 4 vCPUs (Intel Xeon).", "r²SCAN+rVV10 single point (4 atoms, 420 k-points): 8 s on 4 vCPUs (AMD EPYC).", "Together these used 24 vCPU-minutes."]}}